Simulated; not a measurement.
{"formula": "BaPt2GeBi", "space_group": "P2_1/m", "property": "optical response and colour of a metal", "method": {"name": "r²SCAN", "program": "dft", "known_error": "In our tests on 21 metals, its reflectance near 633 nm missed the measured one by 4 percentage points in the median, but by 19 to 28 in copper, TiN and AuAl₂, and in an earlier test by 38 in VN."}, "notes": ["The spectrum is that of independent particles, without local fields or spin–orbit coupling. The free electrons' damping isn't calculated, but taken as 0.1 eV. The transitions between bands are smeared by 0.1 eV, and their lifetimes, which would smooth peaks and dips, are left out.", "A reflectance is a flat surface's at normal incidence, and the colour is that of its mirror reflection in daylight. They and ε are means over polarisations. The film is free-standing and has that mean ε, and the sunlight is AM1.5G. The sphere is far smaller than the wavelength, and a value for a range is a mean over photon energy.", "The lowest plasmon is taken as the first energy at which ε₁ rises through zero with an ε₂ under 2, or under 5 if that zero is sharp. The strongest peak of energy loss can lie far higher. Over 8 eV ε₁ often grazes zero, so the plasmon can be many eV wide, and another zero could have counted. Its energy hasn't been tested against measurement."], "values": {"unscreened_plasma_energy_of_free_electrons_eV": 3.61, "least_unscreened_plasma_energy_over_polarisations_eV": 2.53, "polarisation_of_plasmon_and_onset": "in the direction in which the crystal conducts best", "lowest_plasmon_eV": 12.15, "interband_onset_eV": null, "reflectance_percent": {"450 nm": 40, "550 nm": 53, "633 nm": 52, "650 nm": 52}, "permittivity_at_633_nm": {"ε1": 0.86, "ε2": 16}, "interband_ε2": {"0.5 eV": 48, "0.75 eV": 31, "1 eV": 27, "1.25 eV": 25, "1.5 eV": 19, "2 eV": 16, "3 eV": 11, "5 eV": 8.1}, "colour_CIELAB": {"L*": 77, "a*": -6, "b*": 12, "C*": 13}, "sunlight_absorbed_by_an_opaque_piece_percent": 45, "daylight_through_a_10_nm_film_percent": 28, "width_of_hyperbolic_range_eV": 0.0, "absorption_of_a_small_sphere_in_water_um2_per_um3": {"400 to 700 nm": 20, "700 to 1350 nm": 6.2}, "mean_interband_ε2_from_800_to_2500_nm": 29}, "structure": {"cell": {"a": 4.819, "b": 4.69, "c": 10.396, "beta": 90.82}, "sites": [["Ba", "2e", 0.2393, 0.25, 0.2668], ["Pt", "2e", 0.248, 0.25, 0.8381], ["Pt", "2e", 0.6979, 0.25, 0.4942], ["Ge", "2e", 0.219, 0.25, 0.5998], ["Bi", "2e", 0.7473, 0.25, 0.999]], "relaxed_in": "r²SCAN", "starting_structure": "a calculated one from the Open Quantum Materials Database"}, "ground_state": {"method": "r²SCAN", "program": "dft", "energy_above_hull_meV_per_atom": 24, "magnetic_order": "none"}, "notes_on_the_results": {"notes": ["The free electrons' plasma energy is 3.61 eV (4.2 along b, 3.9 nearly perpendicular to the bc plane and 2.5 at 3° from c). The plasmon is given for light polarised in the direction in which the crystal conducts best. That polarisation's ε₁ first rises through zero at 2.71 eV, but with an ε₂ of 9.4 that is too damped to count as a plasmon. The lowest zero that is sharp, or has little loss, is the plasmon at 12.15 eV.", "For light polarised in the direction in which the crystal conducts best, the ε₂ of the transitions between bands is already over 1 at 0.3 eV, the lowest energy that is looked at, so no onset is given. A clear window, in which it stays under 1 just above the plasmon, is looked for only where the plasmon lies under 5 eV.", "At 633 nm, by axis, ε is −3.7 + 14i along b, −3.5 + 14i along a and 9.8 + 20i along c. Depending on the polarisation, the reflectance runs from 49 to 54%, a contrast of 5 points.", "Between 0.5 and 5 eV, a small sphere of it in water absorbs with its most prominent peak at 2.60 eV, where its cross-section for each volume is 29 μm² per μm³ and ε is −1.7 + 7.6i for the polarisation that absorbs most. By 5 eV that cross-section has risen further, to 58. The sphere's plasmon needs ε₁ near −3.5 and a small ε₂.", "From 0.52 eV to 2.18 eV, ε₁ is negative for one polarisation and positive for another, and that is the widest of several such stretches. But to count as hyperbolic it has to be larger in size than ε₂ in both, and no such range is 0.05 eV wide. Within that stretch it comes nearest at 0.80 eV, where ε is −26 + 34i along b and 13 + 28i at 4° from c."]}, "run_times": {"this_property": ["r²SCAN single point with independent-particle optics (10 atoms, 252 k-points, 126-point k-mesh for the optics, 172 bands, k·p interpolation between the k-points): 2.8 min on 4 vCPUs (AMD EPYC)."]}}